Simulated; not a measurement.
{"formula": "Zr8Co2Pt", "space_group": "C2/m", "property": "plasma frequency and Fermi velocity", "method": {"name": "r²SCAN", "program": "The DFT code and BoltzTraP2 26.3.1", "known_error": "In our tests on 28 metals, its plasma frequencies missed the measured ones by 13% in the median and were mostly too high, most of all in the magnets Fe and FeSn, at 1.7 and 2.6 times the measured."}, "notes": ["BoltzTraP2 interpolated the bands from 684 irreducible k-points. The sums over the Fermi surface are at 300 K, without spin–orbit coupling. The plasma frequency is Drude's, unscreened. All electrons are taken to have one mean free path λ, which isn't calculated. Correlations that make electrons heavier are left out.", "The remaining notes are on the crystal's structure and ground state.", "r²SCAN puts the magnetic metals Cr, Fe and Co too low in energy beside many of their compounds, so one that has been made can seem unstable, most of all where that element is among its competing phases."], "structure": {"cell": {"a": 16.799, "b": 4.637, "c": 6.042, "beta": 110.3}, "sites": [["Zr", "4i", 0.0936, 0, 0.4816], ["Zr", "4i", 0.1788, 0, 0.0145], ["Zr", "4i", 0.2983, 0, 0.6491], ["Zr", "4i", 0.4688, 0, 0.2281], ["Co", "4i", 0.3319, 0, 0.2619], ["Pt", "2a", 0, 0, 0]], "relaxed_in": "r²SCAN", "starting_structure": "a calculated one from the Alexandria database"}, "values": {"plasma_frequency_eV": 2.21, "rms_fermi_velocity_1e5_m_per_s": 2.13, "resistivity_times_mean_free_path_1e-16_ohm_m2": 23.7, "lowest_plasma_frequency_eV": 2.01, "highest_plasma_frequency_eV": 2.49, "resistivity_times_mean_free_path_along_best_axis_1e-16_ohm_m2": 20.6, "resistivity_times_mean_free_path_along_worst_axis_1e-16_ohm_m2": 26.5}, "ground_state": {"method": "r²SCAN", "program": "dft", "energy_above_hull_meV_per_atom": 86, "magnetic_order": "none"}, "notes_on_the_results": {"notes": ["The plasma frequency is 2.49 eV at 23° from c, 2.11 at 22° from [101] and 2.01 along b, with a root mean square of 2.21. On their own k-mesh, these sums have 0.83 states per eV and atom at the Fermi level.", "The resistivity times λ is 20.6 × 10⁻¹⁶ Ω m² at 18° from c, 24.7 at 18° from the normal to the bc plane and 26.5 along b, with a harmonic mean of 23.7."]}, "run_times": {"this_property": ["r²SCAN single point with band energies, 5 runs (11 atoms, 200 k-points): from 11 s (bands at 304 k-points) to 40 s (bands at 320 k-points) on 16 vCPUs, summing to 1.9 min.", "BoltzTraP2, band interpolation and Boltzmann transport, 3 runs (11 atoms): from 3 s (8 bands, 94 irreducible k-points) to 5 s (9 bands, 684 irreducible k-points) on 4 vCPUs (Intel Xeon), summing to 11 s.", "Together these used 31 vCPU-minutes."]}}